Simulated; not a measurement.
{"formula": "C12H10Br6CuN2O2", "space_group": "P2_1/c", "property": "electric field gradients and quadrupole couplings", "method": {"name": "r²SCAN+rVV10", "program": "dft", "known_error": "In our tests on 74 crystals, none a known magnet or with a U, 83 quadrupole couplings lay typically 10% from the measured ones, but small ones can be far off, and in four salts with nearly degenerate d orbitals Fe's Mössbauer splittings were mostly 1.6 to 3 times too large."}, "notes": ["The gradients are for atoms at rest. Vzz is the tensor's principal value of largest size. A coupling is the size of eQVzz/h, for the isotope's tabulated quadrupole moment Q (Stone, IAEA, INDC(NDS)-0833, 2021). A site's number counts its element's sites in the structure's order.", "The gradients are those of the magnetic state, whose order, uneven filling of the orbitals or slight distortion can give a site a gradient or an asymmetry that the structure's symmetry forbids. Where it makes a site's atoms differ, the largest is given. An NQR line leaves out the hyperfine field of that order, which would split it.", "Our tests had no ²H, and no ¹⁴N in a molecule. Where water or a CH₃, NH₃ or NH₄ group turns, a measured coupling is an average, and can be far smaller.", "The remaining notes are on the crystal's structure and ground state.", "r²SCAN binds monovalent Cu in oxides too weakly against divalent Cu and the metal, by about 0.1 eV for each Cu atom in our test against measurement. So it makes Cu₂O unstable against CuO and Cu, though the real one is stable.", "Without a U, the gap in r²SCAN+rVV10 of a compound with moments on an open d shell can be several times too narrow.", "r²SCAN+rVV10 can choose the wrong magnetic order, or give one to a crystal that really has none."], "caution": "Some of these results are doubtful; see the notes after them.", "values": {"sites": {"N": {"Vzz_1e21_V_per_m2": -4.66, "asymmetry": 0.26, "isotope": "14N", "quadrupole_coupling_size_MHz": 2.3, "highest_NQR_line_MHz": 1.88}, "H1": {"Vzz_1e21_V_per_m2": 2.83, "asymmetry": 0.08, "isotope": "2H", "quadrupole_coupling_size_MHz": 0.195, "highest_NQR_line_MHz": 0.15}, "H2": {"Vzz_1e21_V_per_m2": 3.61, "asymmetry": 0.07, "isotope": "2H", "quadrupole_coupling_size_MHz": 0.25, "highest_NQR_line_MHz": 0.191}, "H3": {"Vzz_1e21_V_per_m2": 2.95, "asymmetry": 0.09, "isotope": "2H", "quadrupole_coupling_size_MHz": 0.204, "highest_NQR_line_MHz": 0.157}, "H4": {"Vzz_1e21_V_per_m2": 3.5, "asymmetry": 0.07, "isotope": "2H", "quadrupole_coupling_size_MHz": 0.242, "highest_NQR_line_MHz": 0.186}, "H5": {"Vzz_1e21_V_per_m2": 2.86, "asymmetry": 0.08, "isotope": "2H", "quadrupole_coupling_size_MHz": 0.198, "highest_NQR_line_MHz": 0.152}, "Cu": {"Vzz_1e21_V_per_m2": 4.73, "asymmetry": 0.58, "Vzz_axis": "towards a neighbouring O", "isotope": "63Cu", "quadrupole_coupling_size_MHz": 25.2, "highest_NQR_line_MHz": 13.3}, "C1": {"Vzz_1e21_V_per_m2": 2.1, "asymmetry": 0.31}, "C2": {"Vzz_1e21_V_per_m2": 3.53, "asymmetry": 0.62}, "C3": {"Vzz_1e21_V_per_m2": 3.16, "asymmetry": 0.83}, "C4": {"Vzz_1e21_V_per_m2": -1.85, "asymmetry": 0.73}, "C5": {"Vzz_1e21_V_per_m2": 2.19, "asymmetry": 0.28}, "C6": {"Vzz_1e21_V_per_m2": 3.27, "asymmetry": 0.72}, "O": {"Vzz_1e21_V_per_m2": 13.9, "asymmetry": 0.84, "isotope": "17O", "quadrupole_coupling_size_MHz": 8.58, "highest_NQR_line_MHz": 2.33}, "Br1": {"Vzz_1e21_V_per_m2": 74.2, "asymmetry": 0.05, "isotope": "79Br", "quadrupole_coupling_size_MHz": 554, "highest_NQR_line_MHz": 277}, "Br2": {"Vzz_1e21_V_per_m2": 72.4, "asymmetry": 0.1, "isotope": "79Br", "quadrupole_coupling_size_MHz": 541, "highest_NQR_line_MHz": 271}, "Br3": {"Vzz_1e21_V_per_m2": 73.9, "asymmetry": 0.14, "isotope": "79Br", "quadrupole_coupling_size_MHz": 552, "highest_NQR_line_MHz": 277}}}, "structure": {"cell": {"a": 4.623, "b": 12.99, "c": 16.197, "beta": 107}, "sites": [["N", "4e", 0.2213, 0.0893, 0.9414], ["H", "4e", 0.1503, 0.7148, 0.232], ["H", "4e", 0.0763, 0.1332, 0.8957], ["H", "4e", 0.3594, 0.0512, 0.912], ["H", "4e", 0.3532, 0.1379, 0.986], ["H", "4e", 0.4391, 0.5309, 0.8941], ["Cu", "2a", 0, 0, 0], ["C", "4e", 0.0029, 0.1524, 0.2662], ["C", "4e", 0.0584, 0.1257, 0.1893], ["C", "4e", 0.1477, 0.0969, 0.3398], ["C", "4e", 0.2526, 0.0447, 0.181], ["C", "4e", 0.333, 0.0139, 0.3369], ["C", "4e", 0.376, 0.5114, 0.7583], ["O", "4e", 0.3147, 0.0226, 0.1097], ["Br", "4e", 0.0918, 0.1358, 0.4472], ["Br", "4e", 0.1338, 0.7036, 0.4111], ["Br", "4e", 0.3941, 0.1305, 0.7475]], "relaxed_in": "r²SCAN+rVV10", "starting_structure": "a measured one from the Crystallography Open Database"}, "ground_state": {"method": "r²SCAN+rVV10", "program": "dft", "energy_above_hull_meV_per_atom": 296, "magnetic_order": "ferromagnetic", "kind_of_order_is_decided_in_this_method": false}, "notes_on_the_results": {"notes": ["By Löwdin's projections, Cu's d orbitals hold 9.34 electrons, and dxy + dx²−y² − (dxz + dyz)/2 − dz² is +0.26, with z along the axis of Vzz. These counts move charge from anions to cations, so they compare only between sites with like neighbours, and to about 0.03 electron. A positive imbalance makes Vzz more positive, but uneven p orbitals, which aren't counted, often outweigh it.", "Where the asymmetry is near 1, Vzz's sign and axis say little.", "The remaining notes are on the crystal's structure and ground state.", "The magnetic order is undecided, since the lowest states are too close to rank with confidence."]}, "run_times": {"this_property": ["r²SCAN+rVV10 single point with electric field gradients (66 atoms, 48 k-points, spin-polarised): 1.7 min on 16 vCPUs (AMD EPYC).", "r²SCAN+rVV10 single point (66 atoms, 48 k-points, spin-polarised): 3.0 min on 16 vCPUs (Intel Xeon).", "Together these used 74 vCPU-minutes."]}}